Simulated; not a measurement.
{"formula": "Ba2HoInS5", "space_group": "Cmc2_1", "property": "refractive index and optical absorption", "method": {"name": "r²SCAN+rVV10 by independent particles, moved to HSE06's gap, without excitons, local fields, phonons or spin–orbit coupling", "program": "our DFT code", "known_error": "We have no test with 4f electrons held in the core, and in our tests on 54 other crystals with direct gaps over 1.2 eV, it missed the refractive index measured below the gap by 3% on average."}, "notes": ["The 4f electrons of Ho are held in the core, so every transition from or to them is missing, and the real crystal can absorb light below these onsets.", "Spin–orbit coupling, which is left out, may lower the onsets.", "The onsets share the error of HSE06's gap. In our tests on six semiconductors with 4f electrons in the core, HSE06's gap was narrower than the measured one, mostly an edge of absorption, by 0.35 eV on average and by up to 0.6.", "The remaining notes are on the crystal's structure and ground state.", "Ho is calculated as trivalent, with its 4f electrons held in the core, so their moment and levels are left out. Its PAW file is pslibrary's, regenerated with an added f projector that was set by agreement with VASP.", "The gap in r²SCAN+rVV10 is usually too narrow, but the 4f levels that are left out, above all Pr's and Tb's, can really lie inside a wide gap, and make the real one narrower still."], "values": {"refractive_index_at_long_wavelengths": 2.31, "electronic_permittivity": 5.35, "refractive_index_at_589_nm": 2.43, "refractive_index_at_589_nm_by_polarisation": {"along a": 2.46, "along b": 2.41, "along c": 2.44}, "birefringence_at_long_wavelengths": 0.041, "birefringence_at_589_nm": 0.052, "abbe_number": null, "onset_of_direct_absorption_at_1_per_μm_eV": 2.84, "onset_above_band_gap_eV": 0.11, "onset_of_direct_absorption_at_10_per_μm_eV": 3.91, "direct_absorption_at_589_nm_per_μm": 0, "efficiency_of_an_ideal_solar_cell_0.5_μm_thick_by_direct_absorption_percent": 6.4}, "structure": {"cell": {"a": 4.106, "b": 17.964, "c": 12.869}, "sites": [["Ba", "4a", 0, 0.1154, 0], ["Ba", "4a", 0, 0.1345, 0.3708], ["Ho", "4a", 0, 0.2122, 0.6646], ["In", "4a", 0, 0.451, 0.2408], ["S", "4a", 0, 0.0516, 0.6314], ["S", "4a", 0, 0.2894, 0.0281], ["S", "4a", 0, 0.3148, 0.3082], ["S", "4a", 0, 0.3571, 0.6822], ["S", "4a", 0, 0.4946, 0.9111]], "relaxed_in": "r²SCAN+rVV10", "starting_structure": "a calculated one from the Alexandria database"}, "ground_state": {"method": "r²SCAN+rVV10", "program": "our DFT code", "energy_above_hull_meV_per_atom": 5, "magnetic_order_without_4f_moments": "none"}, "notes_on_the_results": {"notes": ["Every transition is moved up by 0.58 eV, which makes the least direct gap 2.73 eV, as in HSE06. That is also its band gap.", "The transition across r²SCAN+rVV10's least direct gap, at Γ, is allowed: its Kane energy 2|p|²/m is 1.17 eV, as a mean over polarisations (0.00 along a, 3.5 along b and 0.00 along c). Another strong transition lies only 0.10 eV higher, and isn't counted.", "Some polarisation reaches 1 per μm at 2.76 eV, and at 2.89 eV all of them do, a spread of 0.13 eV. By axis, it is first reached at 2.87 eV along a, 2.76 eV along b and 2.89 eV along c.", "Up to 10 eV, the mean ε₂, smoothed by 0.1 eV, has a peak of 8.2 at 7.1 eV.", "The mean index rises by 0.1088 from 656 to 486 nm, for an Abbe number of 13.2, which doesn't count, since the crystal absorbs at or near those wavelengths.", "Sunlight (AM1.5G) offers 3.7 mA/cm² above the band gap of 2.73 eV, of which a film 500 nm thick on a mirror, with no reflection at its front, absorbs 2.9. With only the radiative loss of a perfect absorber with that gap, a film's efficiency would be 6.4%."]}, "run_times": {"this_property": ["Our DFT code, HSE06 single point with band energies (18 atoms, 20 k-points, bands at 3 k-points): 2.2 min on 16 vCPUs (AMD EPYC).", "Our DFT code, r²SCAN+rVV10 single point with independent-particle optics (18 atoms, 40 k-points, 20-point k-mesh for the optics, 190 bands, k·p interpolation between the k-points): 4.0 min on 4 vCPUs (Intel Xeon).", "Our DFT code, r²SCAN+rVV10 single point with independent-particle optics (18 atoms, 40 k-points, 1 k-point for the optics, 63 empty bands): 2.1 min on 4 vCPUs (Intel Xeon).", "Together these used 60 vCPU-minutes."]}}